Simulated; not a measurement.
{"formula": "SrCaO2", "space_group": "R-3m", "property": "large polarons", "method": {"name": "r²SCAN, by Fröhlich's model and Feynman's solution of it, from the band masses, the Born charges and the vibrations at Γ", "program": "dft", "known_error": "In our tests on six simple semiconductors and halides, the electrons' coupling lay within 20% of the value that follows from measurements in five (listed by Devreese, arXiv:cond-mat/0004497) and was half of it in CuCl (whose measured phonon we took from memory), and holes, edges of d or f bands and compounds of Pb, Bi or Po weren't tested."}, "notes": ["Masses are in electron masses, at the polar phonons' energy from each band edge, and α is the Fröhlich coupling. The model leaves out short-range forces, which can trap a carrier whatever its α.", "Here k is in the reciprocal vectors of the cell that is given.", "The remaining notes are on the crystal's structure and ground state.", "The gap in r²SCAN is typically 20 to 30% too narrow, by our tests."], "caution": "The crystal's structure or ground state is in some doubt; see the notes after the results.", "values": {"electron_frohlich_coupling": 2.44, "electron_polaron_binding_meV": 160, "electron_polaron_mass_m_e": 0.92, "hole_frohlich_coupling": 4.05, "hole_polaron_binding_meV": 273, "hole_polaron_mass_m_e": 3.9, "mean_longitudinal_polar_phonon_meV": 64}, "structure": {"cell": {"a": 3.517, "c": 17.289}, "sites": [["Sr", "3a", 0, 0, 0], ["Ca", "3b", 0, 0, 0.5], ["O", "6c", 0, 0, 0.2452]], "relaxed_in": "r²SCAN", "starting_structure": "a calculated one from the Alexandria database"}, "ground_state": {"method": "r²SCAN", "program": "dft", "energy_above_hull_meV_per_atom": 28, "magnetic_order": "none"}, "notes_on_the_results": {"notes": ["ε∞ is 3.54 and ε₀ is 15.8, and 1/ε∞ − 1/ε₀, as a mean over directions, is 0.219. The longitudinal polar modes that screen most lie at about 64 meV.", "Electrons, at the zone-boundary point k = (0, 0.5, 1): the conductivity mass is 0.54, and α uses ⟨√m⟩² = 0.58. Summed over the polar modes, α is 2.44, and with a mean phonon of 64 meV the length √(ħ/2mω) is 10.2 Å. The polaron is bound by 160 meV, and its mass is 0.92. By direction and band, the masses run from about 0.42 to 1.3 or more, so one mass stands for them only roughly.", "Holes, at Γ: the conductivity mass is 1.4, and α uses ⟨√m⟩² = 1.6, over 3 bands. Summed over the polar modes, α is 4.05, and with a mean phonon of 64 meV the length √(ħ/2mω) is 6.1 Å. The polaron is bound by 273 meV, and its mass is 3.9. The bands' mixing, which is left out, would make the polaron heavier. By direction and band, the masses run from about 0.41 to 3.2 or more, so one mass stands for them only roughly.", "The remaining notes are on the crystal's structure and ground state.", "Learned potentials relaxed some other structures of this formula and put them higher, and DFT didn't calculate them, so one may still be lower."]}, "run_times": {"this_property": ["r²SCAN DFPT Γ-point phonons, permittivity and Born charges with their ground state (4 atoms, 196 k-points, further k-points of its own for the field's response): 17 s on 4 vCPUs (AMD EPYC).", "r²SCAN single point with band energies, 2 runs (4 atoms, 196 k-points): 5 s (bands at 56 k-points) and 6 s (bands at 98 k-points) on 4 vCPUs (AMD EPYC).", "Together these used 1.9 vCPU-minutes."]}}